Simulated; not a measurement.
{"formula": "MgCoRuSn", "space_group": "F-43m", "property": "Mössbauer parameters", "of": {"nucleus": "99Ru"}, "method": {"name": "r²SCAN", "program": "dft", "known_error": "In our tests its isomer shifts missed 11 measured ones by 0.06 mm/s on average, of a range of 1.9."}, "notes": ["The parameters are for atoms at rest. Velocities are for the γ ray of 89.4 keV. The coupling is eQVzz, for the excited level's tabulated quadrupole moment Q of +231 mb (Stone, IAEA, INDC(NDS)-0833, 2021).", "The hyperfine field rests on the calculated magnetic order, leaves out its orbital and dipolar parts, which can be as large, and isn't given as a value. In our tests on two oxides, with parallel spins, it was 0.9 and 2.9 times the measured one.", "The isomer shift is against Ru metal, from the density at the nucleus by a straight line that is fitted to the measured shifts of 11 sites. Four of those are complex ions, which we calculated in salts of our own choice. We haven't compared this nucleus's calculated couplings with measured ones.", "Spin–orbit coupling is left out, which can move the gradients at and beside Sn. In our tests it moved some heavy elements' by next to nothing, and Bi's in Bi₂Se₃ by over half.", "The gradients are those of the magnetic state, whose order, uneven filling of the orbitals or slight distortion can give a site a gradient or an asymmetry that the structure's symmetry forbids.", "The remaining notes are on the crystal's structure and ground state.", "r²SCAN puts the magnetic metals Cr, Fe and Co too low in energy beside many of their compounds, so one that has been made can seem unstable, most of all where that element is among its competing phases.", "r²SCAN can give a metal moments that are too large, or that the real one lacks, and can choose the wrong order."], "values": {"sites": {"Ru": {"isomer_shift_mm_per_s": -0.55, "quadrupole_coupling_mm_per_s": -0.02, "Vzz_1e21_V_per_m2": -0.32, "asymmetry": 0, "Vzz_axis": "along ⟨111⟩ (along its bonds to Mg and Sn)", "contact_hyperfine_field_T": null}}}, "structure": {"cell": {"a": 6.22}, "sites": [["Mg", "4a", 0, 0, 0], ["Co", "4c", 0.25, 0.25, 0.25], ["Ru", "4d", 0.75, 0.75, 0.75], ["Sn", "4b", 0.5, 0.5, 0.5]], "relaxed_in": "r²SCAN", "starting_structure": "a calculated one from the Open Quantum Materials Database"}, "ground_state": {"method": "r²SCAN", "program": "dft", "energy_above_hull_meV_per_atom": 94, "magnetic_order": "antiferromagnetic"}, "notes_on_the_results": {"notes": ["At Ru the calculation gives a contact hyperfine field of size 1.3 T.", "By Löwdin's projections, Ru's d orbitals hold 7.92 electrons, and dxy + dx²−y² − (dxz + dyz)/2 − dz² is 0.00, with z along the axis of Vzz. These counts move charge from anions to cations, so they compare only between sites with like neighbours, and to about 0.03 electron. A positive imbalance makes Vzz more positive, but uneven p orbitals, which aren't counted, often outweigh it.", "The structure's symmetry would allow no gradient at Ru, but the magnetic order, or a distortion too slight to be shown, breaks that symmetry."]}, "run_times": {"this_property": ["r²SCAN single point with electric field gradients, 2 runs (8 atoms, spin-polarised): 32 s (1,728 k-points) and 33 s (4,000 k-points) on 16 vCPUs (AMD EPYC).", "r²SCAN single point (8 atoms, 864 k-points, spin-polarised): 28 s on 16 vCPUs (AMD EPYC).", "Together these used 25 vCPU-minutes."]}}